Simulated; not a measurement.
{"formula": "K3Er2TmO6", "space_group": "C2/m", "property": "band gap", "method": {"name": "HSE06, without phonons or spin–orbit coupling", "program": "our DFT code", "known_error": "In our tests on crystals other than halides to which it gave 4 to 6 eV, HSE06 missed 14 measured band gaps by 0.4 eV on average, nearly always too narrow, and 28 edges of absorption by as much, either way."}, "notes": ["Real 4f levels can lie within the gap, and absorb light below it.", "Coordinates of k are in the reciprocal axes of the conventional cell.", "The remaining notes are on the crystal's structure and ground state.", "Er and Tm are calculated as trivalent, with their 4f electrons held in the core, so those moments and levels are left out. Their PAW files are pslibrary's, regenerated with an added f projector that was set by agreement with VASP.", "Tm's empty 4f level may really lie below the conduction band, and narrow the gap."], "values": {"band_gap_eV": 5.66, "gap_type": "indirect", "valence_top_at": "Γ", "conduction_bottom_at": "zone-boundary point k = (0, 1, 0)", "least_direct_gap_eV": 5.7, "least_direct_gap_at": "Γ"}, "structure": {"cell": {"a": 5.891, "b": 10.204, "c": 6.484, "beta": 107.63}, "sites": [["K", "2a", 0, 0, 0], ["K", "4g", 0, 0.3335, 0], ["Er", "4h", 0, 0.1667, 0.5], ["Tm", "2d", 0, 0.5, 0.5], ["O", "4i", 0.2296, 0, 0.6841], ["O", "8j", 0.2273, 0.3341, 0.6842]], "relaxed_in": "r²SCAN", "starting_structure": "a calculated one from the Alexandria database"}, "ground_state": {"method": "r²SCAN", "program": "our DFT code", "energy_above_hull_meV_per_atom": 0, "band_gap_eV": 4.61, "magnetic_order_without_4f_moments": "none"}, "run_times": {"this_property": ["Our DFT code, HSE06 single point with band energies (12 atoms, 30 k-points, bands at 7 k-points): 53 s on 16 vCPUs (Intel Xeon)."]}}